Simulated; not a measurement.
{"formula": "Mn2TiSi", "space_group": "Fm-3m", "property": "orbital make-up of the electronic states", "method": {"name": "r²SCAN, with Löwdin's projections of the states", "program": "our DFT code", "known_error": "In our tests on 61 crystals, our DFT code and VASP agreed within 0.05 eV on a centre and 1 point on a share nine times in ten, but another choice of orbitals often changes a share by 10 to 60% of itself, and typically moves a centre by 0.1 eV, or by 0.3 for an early metal's d and 0.7 for a metal's p."}, "notes": ["Our DFT code projects the states on free atoms' orbitals, made orthogonal by Löwdin's method, and our own script averages over energy, so counts and shares are approximate.", "A shell's centre is the mean energy of the middle 80% of its filled states, over all its element's atoms, and its marks are the means around their 10% and 90% points. Its count includes its share of the bonds, so a formally empty shell has one too.", "Energies are from the Fermi level, and states are counted down to −12 eV, or −17 for Ti 3d and Si 3p. A shell may have gaps between its marks, so its centre is a mean and needn't be a level. Weight in a distant band can pull a mark far out, and the centre too.", "Densities of states are of both spins, and are converged to about 5%, except beside narrow peaks and in dips. Those at the Fermi level are averaged over about 0.1 eV, so beside a steep edge they take in its tail.", "The rest of the states lies in shells that aren't named, such as most elements' outer s, or in no orbital, as between the atoms. Most metals' empty p shells aren't projected on, so their neighbours' counts and shares take in part of that weight.", "The remaining notes are on the crystal's structure and ground state.", "r²SCAN can give a metal moments that are too large, or that the real one lacks, and can choose the wrong order."], "values": {"filled_shells": {"Mn 3d": {"electrons_per_atom": 6.0, "centre_eV": -2.09, "lower_mark_eV": -4.3, "upper_mark_eV": -0.7}, "Ti 3d": {"electrons_per_atom": 3.1, "centre_eV": -2.29, "lower_mark_eV": -5.3, "upper_mark_eV": -0.9}, "Si 3p": {"electrons_per_atom": 3.1, "centre_eV": -4.35, "lower_mark_eV": -6.0, "upper_mark_eV": -2.0}}, "states_at_the_fermi_level_per_eV_per_atom": 0.64, "mean_states_per_eV_per_atom_in_ranges_from_the_fermi_level": {"−1.5 to 0 eV": 0.86, "−0.3 to 0 eV": 0.64, "0 to 0.3 eV": 0.64, "0 to 1.5 eV": 0.64}, "shares_at_the_fermi_level_percent": {"Mn 3d": 86, "Ti 3d": 5, "Si 3p": 1, "the rest": 8}, "states_at_the_fermi_level_per_eV_per_atom_of_its_element": {"Mn 3d": 1.1, "Ti 3d": 0.12, "Si 3p": 0.021}}, "structure": {"cell": {"a": 5.75}, "sites": [["Mn", "8c", 0.25, 0.25, 0.25], ["Ti", "4a", 0, 0, 0], ["Si", "4b", 0.5, 0.5, 0.5]], "relaxed_in": "r²SCAN", "starting_structure": "a calculated one from the Open Quantum Materials Database"}, "ground_state": {"method": "r²SCAN", "program": "our DFT code", "energy_above_hull_meV_per_atom": 90, "magnetic_order": "ferrimagnetic"}, "notes_on_the_results": {"notes": ["Within 1.5 eV of the Fermi level the density of states, per eV and atom and averaged over about 0.1 eV, is highest (1.59) at the lower end of that range. Within 1.5 eV of the Fermi level it is lowest (0.32) at −0.50 eV."]}, "run_times": {"this_property": ["Our DFT code, r²SCAN single point with density of states (4 atoms, 11×11×11 k-mesh, 20×20×20 k-mesh for the density of states, spin-polarised): 30 s on 4 vCPUs (Intel Xeon)."]}}